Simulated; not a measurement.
{"formula": "CsGa2P5O16", "space_group": "Pc", "property": "refractive index and optical absorption", "method": {"name": "r²SCAN by independent particles, moved to HSE06's gap, without excitons, local fields, phonons or spin–orbit coupling", "program": "dft", "known_error": "In our tests on 54 crystals with direct gaps over 1.2 eV, it missed the refractive index measured below the gap by 3% on average, while Abbe numbers were about a quarter too high, and absorption near the edge was often only half the measured."}, "notes": ["The onsets share the error of HSE06's gap. In our tests on 19 crystals other than halides to which it gave over 6 eV, HSE06 missed the measured gap, mostly an edge of absorption, by 0.65 eV on average, and was usually too narrow.", "The remaining notes are on the crystal's structure and ground state.", "The gap in r²SCAN is typically 20 to 30% too narrow, by our tests."], "values": {"refractive_index_at_long_wavelengths": 1.59, "electronic_permittivity": 2.51, "refractive_index_at_589_nm": 1.6, "refractive_index_at_589_nm_by_polarisation": {"at 18° from c": 1.59, "at 41° from a": 1.6, "along b": 1.6}, "birefringence_at_long_wavelengths": 0.01, "birefringence_at_589_nm": 0.01, "abbe_number": 81, "onset_of_direct_absorption_at_1_per_μm_eV": 7.66, "onset_above_band_gap_eV": 0.94, "onset_of_direct_absorption_at_10_per_μm_eV": 8.46, "direct_absorption_at_589_nm_per_μm": 0, "efficiency_of_an_ideal_solar_cell_0.5_μm_thick_by_direct_absorption_percent": 0.0}, "structure": {"cell": {"a": 7.474, "b": 9.256, "c": 10.237, "beta": 112.39}, "sites": [["Cs", "2a", 0.0004, 0.1969, 0.0023], ["Ga", "2a", 0.0671, 0.3693, 0.6092], ["Ga", "2a", 0.6244, 0.1385, 0.2156], ["P", "2a", 0.3825, 0.1397, 0.6189], ["P", "2a", 0.4289, 0.2966, 0.875], ["P", "2a", 0.4807, 0.4551, 0.2356], ["P", "2a", 0.7175, 0.1271, 0.5475], ["P", "2a", 0.8783, 0.4152, 0.2754], ["O", "2a", 0.1825, 0.1997, 0.5532], ["O", "2a", 0.2121, 0.2985, 0.8097], ["O", "2a", 0.3086, 0.4813, 0.6211], ["O", "2a", 0.39, 0.0207, 0.1457], ["O", "2a", 0.4788, 0.2967, 0.2643], ["O", "2a", 0.4997, 0.1813, 0.5261], ["O", "2a", 0.5051, 0.2175, 0.7663], ["O", "2a", 0.5127, 0.4567, 0.8789], ["O", "2a", 0.5252, 0.2309, 0.0158], ["O", "2a", 0.6677, 0.4937, 0.2055], ["O", "2a", 0.7014, 0.0652, 0.4065], ["O", "2a", 0.7675, 0.0117, 0.6615], ["O", "2a", 0.8429, 0.2591, 0.5956], ["O", "2a", 0.848, 0.2539, 0.256], ["O", "2a", 0.9558, 0.461, 0.4285], ["O", "2a", 0.9913, 0.4677, 0.1909]], "relaxed_in": "r²SCAN", "starting_structure": "a measured one from the Crystallography Open Database"}, "ground_state": {"method": "r²SCAN", "program": "dft", "energy_above_hull_meV_per_atom": 0, "magnetic_order": "none"}, "notes_on_the_results": {"notes": ["Every transition is moved up by 1.20 eV, which makes the least direct gap 6.72 eV, as in HSE06. That is also its band gap.", "The transition across r²SCAN's least direct gap, at Γ, is forbidden or nearly so: its Kane energy 2|p|²/m is under 0.01 eV. The first transition at that point whose mean Kane energy is 1 eV or more lies 1.66 eV higher.", "Direct absorption that is under 1 per μm, but can still matter in a thick piece, begins at the least direct gap of 6.72 eV.", "Some polarisation reaches 1 per μm at 7.59 eV, and at 7.84 eV all of them do, a spread of 0.26 eV. The first polarisation lies at 3° from c and the last nearly perpendicular to the bc plane, 82° apart.", "Up to 14 eV, the mean ε₂, smoothed by 0.1 eV, has a peak of 3.1 at 12.1 eV."]}, "run_times": {"this_property": ["HSE06 single point with band energies (48 atoms, 12 k-points, bands at 6 k-points): 41 s on 32 vCPUs (AMD EPYC).", "r²SCAN single point with independent-particle optics (48 atoms, 24 k-points, 307 bands, k·p interpolation between the k-points): 70 s on 16 vCPUs (AMD EPYC).", "r²SCAN single point with independent-particle optics (48 atoms, 24 k-points, 1 k-point for the optics, 97 empty bands): 42 s on 16 vCPUs (AMD EPYC).", "Together these used 52 vCPU-minutes."]}}